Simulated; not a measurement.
{"formula": "LiSrAlF6", "space_group": "P-31c", "property": "elastic stiffness", "method": {"name": "r²SCAN, from the stresses under strains of about 1% with the atoms relaxed, at 0 K", "program": "dft", "known_error": "In our tests of r²SCAN on semiconductors and insulators without moments, the bulk modulus was typically 6% from the measured one (167 crystals), and the shear modulus 4%, mostly too high (57)."}, "notes": ["The constants are the independent ones, in Voigt's notation, with x along a and y in the plane of a and b.", "The first three moduli are a polycrystal's, as Hill's means of Reuss's and Voigt's bounds, and they give the sound speeds and the Debye temperature. The hydrostatic bulk modulus is a single crystal's, in the limit of zero pressure. The minimum conductivity is Cahill's estimate of what vibrations alone would carry in the same solid fully disordered, at high temperature, and isn't the crystal's.", "An elastically stable crystal can still have unstable vibrations.", "The remaining notes are on the crystal's structure and ground state.", "The gap of a halide in r²SCAN is typically 25 to 35% too narrow, by our tests."], "caution": "Some of these results are doubtful; see the notes after them.", "values": {"bulk_modulus_GPa": 65.9, "shear_modulus_GPa": 31.9, "young_modulus_GPa": 82.4, "poisson_ratio": 0.29, "elastically_stable": true, "elastic_constants_GPa": {"C11": 106, "C12": 40.6, "C13": 48.9, "C33": 105, "C44": 45.8, "C15": 20.8}, "density_g_per_cm3": 3.43, "hydrostatic_bulk_modulus_GPa": 65.8, "bulk_modulus_bounds_GPa": [65.8, 66.0], "shear_modulus_bounds_GPa": [27.1, 36.8], "universal_anisotropy_index": 1.8, "bulk_over_shear_modulus": 2.07, "young_moduli_along_x_y_z_GPa": [63.6, 63.6, 72.5], "linear_compressibilities_along_x_y_z_per_TPa": [5.29, 5.29, 4.59], "longitudinal_sound_speed_km_per_s": 5.62, "transverse_sound_speed_km_per_s": 3.05, "mean_sound_speed_km_per_s": 3.4, "debye_temperature_K": 435, "minimum_lattice_thermal_conductivity_W_per_m_K": 1.2}, "measured": ["Measured: Young's modulus 109 GPa (trigonal, 300 K).", "Measured: density 3.45 g/cm³ (trigonal, 300 K)."], "structure": {"cell": {"a": 5.06, "c": 10.293}, "sites": [["Li", "2c", "1/3", "2/3", 0.25], ["Sr", "2b", 0, 0, 0], ["Al", "2d", "2/3", "1/3", 0.25], ["F", "12i", 0.029, 0.3862, 0.6491]], "relaxed_in": "r²SCAN", "starting_structure": "a calculated one from the Materials Project"}, "ground_state": {"method": "r²SCAN", "program": "dft", "energy_above_hull_meV_per_atom": 0, "magnetic_order": "none"}, "notes_on_the_results": {"notes": ["The crystal is so anisotropic that its polycrystal's shear modulus, and what follows from that, is only a rough guide.", "The remaining notes are on the crystal's structure and ground state.", "The crystal's relaxation began in space group P2_1/c with 36 atoms in the primitive cell, and ended within 0.03 Å of the higher symmetry of space group P-31c."]}, "run_times": {"this_property": ["r²SCAN relaxation in a fixed cell for the elastic constants, 5 runs (18 atoms, 108 k-points): from 8 s (1 step) to 19 s (4 steps) on 16 vCPUs (AMD EPYC), summing to 77 s."]}}